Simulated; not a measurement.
{"formula": "Rb2GdIrO6", "space_group": "Fm-3m", "property": "Mössbauer parameters", "of": {"nucleus": "193Ir"}, "method": {"name": "r²SCAN", "program": "dft", "known_error": "These runs use the DFT code's usual PAW data, as the ground state did."}, "notes": ["The hyperfine field rests on the calculated magnetic order, leaves out its orbital and dipolar parts, which can be as large, and isn't given as a value. It has hardly been tested at this nucleus, and may be several times off.", "Spin–orbit coupling is left out, which can move the gradients at and beside Gd and Ir. In our tests it moved some heavy elements' by next to nothing, and Bi's in Bi₂Se₃ by over half.", "The gradients are those of the magnetic state, whose order, uneven filling of the orbitals or slight distortion can give a site a gradient or an asymmetry that the structure's symmetry forbids.", "The gradient at Ir depends on how its open d shell is filled, which spin–orbit coupling, left out here, can change. In our tests on four salts of Fe with nearly degenerate d orbitals, the splittings were mostly 1.6 to 3 times too large.", "The remaining notes are on the crystal's structure and ground state.", "Without a U, r²SCAN can turn an insulating oxide or halide with moments into a metal.", "The magnetic orders were compared without spin–orbit coupling, which is strong on Ir, and can change which is lowest.", "r²SCAN can give a metal moments that are too large, or that the real one lacks, and can choose the wrong order."], "caution": "The crystal's structure or ground state is in some doubt; see the notes after the results.", "structure": {"cell": {"a": 8.38}, "sites": [["Rb", "8c", 0.25, 0.25, 0.25], ["Gd", "4a", 0, 0, 0], ["Ir", "4b", 0.5, 0.5, 0.5], ["O", "24e", 0.2733, 0, 0]], "relaxed_in": "r²SCAN", "starting_structure": "a guess, made by putting other elements into another crystal's structure, and relaxing or resizing it with learned potentials"}, "values": {"sites": {"Ir": {"isomer_shift_mm_per_s": 1.51, "quadrupole_splitting_mm_per_s": -0.56, "Vzz_1e21_V_per_m2": -3.61, "asymmetry": 0, "Vzz_axis": "along ⟨111⟩", "contact_hyperfine_field_T": null}}}, "ground_state": {"method": "r²SCAN", "program": "dft", "energy_above_hull_meV_per_atom": 5, "magnetic_order": "antiferromagnetic", "kind_of_order_is_decided_in_this_method": false}, "notes_on_the_results": {"notes": ["The parameters are for atoms at rest. Velocities are for the γ ray of 73 keV. The splitting has the sign of eQVzz, for the ground level's tabulated quadrupole moment Q of +751 mb (Stone, IAEA, INDC(NDS)-0833, 2021).", "At Ir the calculation gives a contact hyperfine field of size 57.0 T.", "By Löwdin's projections in the DFT code, Ir's d orbitals hold 6.45 electrons, and dxy + dx²−y² − (dxz + dyz)/2 − dz² is −0.03, with z along the axis of Vzz. These counts move charge from anions to cations, so they compare only between sites with like neighbours, and to about 0.03 electron. A positive imbalance makes Vzz more positive, but uneven p orbitals, which aren't counted, often outweigh it.", "The isomer shift is against Ir metal, from the density at the nucleus by a straight line that is fitted to the measured shifts of 7 sites. So few sites make the known error itself unsure, and five of them are complex ions, which we calculated in salts of our own choice.", "The structure's symmetry would allow no gradient at Ir, but the magnetic order, or a distortion too slight to be shown, breaks that symmetry.", "The remaining notes are on the crystal's structure and ground state.", "The magnetic order is undecided, since the lowest states are too close to rank with confidence.", "The Ir ions lie on a symmetry axis and, by a rough count from the net moment, may have their d level partly filled. Uniform strains that split it led to no clearly lower state, but no run started from a Jahn–Teller distortion that alternates from ion to ion. So r²SCAN could have missed a gap that needs such a distortion, or an order of the orbitals or charges."]}, "run_times": {"this_property": ["r²SCAN single point with electric field gradients (20 atoms, 864 k-points, spin-polarised): 62 s on 16 vCPUs (Intel Xeon).", "r²SCAN single point with electric field gradients on a coarser k-mesh as a check (20 atoms, 338 k-points, spin-polarised): 2.2 min on 4 vCPUs (Intel Xeon).", "r²SCAN single point (20 atoms, 432 k-points, spin-polarised): 87 s on 16 vCPUs (AMD EPYC).", "Together these used 49 vCPU-minutes."]}}